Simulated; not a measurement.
{"formula": "W2Ru6B", "space_group": "Fm-3m", "property": "plasma frequency and Fermi velocity", "method": {"name": "r²SCAN", "program": "The DFT code and BoltzTraP2 26.3.1", "known_error": "In our tests on 28 metals, its plasma frequencies missed the measured ones by 13% in the median and were mostly too high, most of all in the magnets Fe and FeSn, at 1.7 and 2.6 times the measured."}, "notes": ["BoltzTraP2 interpolated the bands from 165 irreducible k-points. The sums over the Fermi surface are at 300 K, without spin–orbit coupling. The plasma frequency is Drude's, unscreened. All electrons are taken to have one mean free path λ, which isn't calculated. Correlations that make electrons heavier are left out."], "structure": {"cell": {"a": 7.826}, "sites": [["W", "8c", 0.25, 0.25, 0.25], ["Ru", "24e", 0.2585, 0, 0], ["B", "4a", 0, 0, 0]], "relaxed_in": "r²SCAN", "starting_structure": "a calculated one from the Alexandria database"}, "values": {"plasma_frequency_eV": 5.16, "rms_fermi_velocity_1e5_m_per_s": 5.98, "resistivity_times_mean_free_path_1e-16_ohm_m2": 11.8}, "ground_state": {"method": "r²SCAN", "program": "dft", "energy_above_hull_meV_per_atom": 20, "magnetic_order": "none"}, "notes_on_the_results": {"notes": ["On their own k-mesh, these sums have 0.38 states per eV and atom at the Fermi level."]}, "run_times": {"this_property": ["r²SCAN single point with band energies, 3 runs (9 atoms, 7×7×7 k-mesh): from 8 s (bands at 35 k-points) to 17 s (bands at 165 k-points) on 4 vCPUs (AMD EPYC), summing to 35 s.", "r²SCAN single point with band energies, 2 runs (9 atoms, 7×7×7 k-mesh, bands at 320 k-points): 13 to 14 s each on 16 vCPUs (AMD EPYC).", "BoltzTraP2, band interpolation and Boltzmann transport, 3 runs (9 atoms): from 11 s (12 bands, 35 irreducible k-points) to 14 s (13 bands, 165 irreducible k-points) on 4 vCPUs (Intel Xeon), summing to 39 s.", "Together these used 12 vCPU-minutes."]}}